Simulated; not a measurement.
{"formula": "Cr4InGeN2", "space_group": "P-6m2", "property": "relaxed structure and formation energy", "method": {"name": "r²SCAN", "program": "dft", "known_error": "On magnetic metals in our tests, it missed measured formation enthalpies by 0.08 eV per atom and volumes by 2% on average. Its competing phases and elements may have used any of our builds. Put on one zero, their energies agreed within 0.13 meV per atom in nine of ten, but about one magnetic run in fifty ended in another state."}, "notes": ["A learned potential took the relaxation's first steps, and DFT finished it. No distortion of lower symmetry was looked for, except any that an order of spins or orbitals brings, so the crystal may be unstable against one.", "The hull is built from a list of measured and predicted phases of these elements, in the same method. Most of those were relaxed by a learned potential and then loosely by DFT, which in a few left the potential's cell as it was.", "In our tests the cohesive energies of 22 transition metals missed by 0.4 eV per atom on average, and a compound carries its elements' errors in proportion.", "The states at the Fermi level are averaged over about 0.1 eV.", "A label such as Cr1 counts that element's sites, in the structure's order.", "Our list of phases has no other structure of this formula, so none was compared.", "r²SCAN can give a metal moments that are too large, or that the real one lacks, and can choose the wrong order.", "r²SCAN's large moments on Cr made several metals' volumes over 5% too large in our tests.", "r²SCAN puts the magnetic metals Cr, Fe and Co too low in energy beside many of their compounds, so this crystal's energy above the hull may be too high."], "structure": {"cell": {"a": 3.044, "c": 12.713}, "sites": [["Cr", "2g", 0, 0, 0.3467], ["Cr", "2h", "1/3", "2/3", 0.1853], ["In", "1a", 0, 0, 0], ["Ge", "1d", "1/3", "2/3", 0.5], ["N", "2i", "2/3", "1/3", 0.2555]], "relaxed_in": "r²SCAN", "before_relaxation": {"source": "a calculated one from the Open Quantum Materials Database", "space_group": "P-6m2", "cell": {"a": 3.028, "c": 12.269}, "sites": [["Cr", "2g", 0, 0, 0.3431], ["Cr", "2h", "1/3", "2/3", 0.1873], ["In", "1a", 0, 0, 0], ["Ge", "1d", "1/3", "2/3", 0.5], ["N", "2i", "2/3", "1/3", 0.2573]]}}, "values": {"formation_energy_eV_per_atom": -0.347, "energy_above_hull_meV_per_atom": 88, "cohesive_energy_eV_per_atom": 4.07, "band_gap_eV": 0.0, "states_at_fermi_level_per_eV_per_atom": 0.39, "unenhanced_sommerfeld_coefficient_mJ_per_K2_per_mol_of_atoms": 0.92, "density_g_per_cm3": 6.89, "volume_Å3_per_atom": 12.75, "magnetic_order": "antiferromagnetic", "kind_of_order_is_decided_in_this_method": true, "net_moment_μB_per_formula_unit": 0.0, "dimensions_of_bonding": 3, "is_polar": false, "nearest_neighbours_Å": {"Cr–N": 1.97, "Cr–Ge": 2.62, "Cr–In": 2.94}, "neighbours": {"Cr1": "3 N at 2.11 Å, 3 Ge at 2.62 Å and 9 Cr (3 at 2.70 and 6 at 3.04 Å)", "Cr2": "3 N at 1.97 Å, 9 Cr (3 at 2.70 and 6 at 3.04 Å) and 3 In at 2.94 Å", "In": "6 Cr at 2.94 Å and 6 In at 3.04 Å [anticuboctahedron]", "Ge": "6 Cr at 2.62 Å and 6 Ge at 3.04 Å [distorted anticuboctahedron]", "N": "6 Cr (3 at 1.97 and 3 at 2.11 Å) [NCr₆ octahedron, angles 83 to 101°]"}, "lowest_mixture_of_other_formulas": [{"formula": "CrN", "space_group": "Fm-3m", "share_of_atoms": 0.5, "formation_energy_eV_per_atom": -0.862, "structure_is_from": "the Materials Project"}, {"formula": "Cr5Ge3", "space_group": "I4/mcm", "share_of_atoms": 0.333, "formation_energy_eV_per_atom": -0.012, "structure_is_from": "the Materials Project"}, {"formula": "In", "share_of_atoms": 0.125}, {"formula": "Cr", "share_of_atoms": 0.042}], "energy_above_that_mixture_meV_per_atom": 88}, "notes_on_the_results": {"notes": ["Through its 3 N, each Cr shares edges with 3 Cr, and corners with 9 Cr (Cr–N–Cr 93 to 173°). That count leaves out In and Ge.", "The formation energy is relative to antiferromagnetic bcc Cr, tetragonal In, diamond Ge and N₂ molecules."]}, "run_times": {"relaxation_and_ground_state": ["The learned potential PET-OMat, first guess at the structure, which DFT may not use (8 atoms): 13 s on 4 vCPUs (AMD EPYC).", "r²SCAN single point, 18 runs (8 atoms): from 8 s (128 k-points, spin-polarised) to 48 s (1,156 k-points, spin-polarised) on 4 vCPUs, summing to 6.3 min.", "r²SCAN single point, 19 runs (spin-polarised): from 8 s (16 atoms, 338 k-points, light settings) to 25 s (16 atoms, 578 k-points) on 16 vCPUs, summing to 4.6 min.", "r²SCAN relaxation, 11 runs (spin-polarised): from 7 s (8 atoms, 441 k-points, 2 steps) to 30 s (16 atoms, 578 k-points, 5 steps) on 16 vCPUs, summing to 3.9 min.", "r²SCAN single point with band energies (8 atoms, 1,024 k-points, bands at 298 k-points, spin-polarised): 17 s on 16 vCPUs (AMD EPYC).", "Together these used 2.8 vCPU-hours."]}}